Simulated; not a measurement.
{"formula": "CsRb2Sb2Cl9", "space_group": "P-3m1", "property": "spin–orbit splittings at the band edges", "method": {"name": "r²SCAN with spin–orbit coupling", "program": "dft", "known_error": "In our tests on 11 semiconductors with no atom heavier than tellurium, r²SCAN's split-off energies were typically 5% under the measured ones (in Carrier and Wei, arXiv:cond-mat/0403409), while its gaps are usually too narrow, and its spin splittings have had only one test against measurement (Sakano et al., arXiv:1205.3005)."}, "notes": ["The bands, and so the gap, were made self-consistent with spin–orbit coupling, with no atom moved.", "The crystal has an inversion, which with time reversal keeps every level twofold, so no band's spins are split.", "The remaining notes are on the crystal's structure and ground state.", "The gap of a halide in r²SCAN+rVV10 is typically 25 to 35% too narrow, by our tests.", "With spin–orbit coupling a gap in r²SCAN+rVV10 is usually too narrow, so it needn't be nearer the real one than the gap without."], "structure": {"cell": {"a": 7.435, "c": 9.109}, "sites": [["Cs", "1a", 0, 0, 0], ["Rb", "2d", "1/3", "2/3", 0.3341], ["Sb", "2d", "1/3", "2/3", 0.8064], ["Cl", "3e", 0.5, 0, 0], ["Cl", "6i", 0.1707, 0.8293, 0.6557]], "relaxed_in": "r²SCAN+rVV10", "starting_structure": "a calculated one, made by putting other elements into a structure from the Materials Project or the Crystallography Open Database and relaxing it with the learned potential PET-OMat"}, "values": {"r²SCAN_gap_without_the_coupling_eV": 2.38, "r²SCAN_gap_with_the_coupling_eV": 2.12, "valence_top_at": "Γ", "conduction_bottom_at": "A", "valence_spin_splitting_meV": 0, "valence_spin_splitting_coefficient_α_eV_Å": 0, "conduction_spin_splitting_meV": 0, "conduction_spin_splitting_coefficient_α_eV_Å": 0}, "ground_state": {"method": "r²SCAN+rVV10", "program": "dft", "energy_above_hull_meV_per_atom": 7, "magnetic_order": "none"}, "notes_on_the_results": {"notes": ["Without the coupling, neither edge is a threefold level that lies clear of the other bands, so no split-off energy is given."]}, "run_times": {"this_property": ["r²SCAN single point, 2 runs (14 atoms): 10 s (18 k-points) and 27 s (100 k-points) on 4 vCPUs (Intel Xeon).", "r²SCAN single point with band energies, 2 runs (14 atoms, 18 k-points): 10 s (bands at 14 k-points) and 11 s (bands at 24 k-points) on 4 vCPUs.", "r²SCAN+SOC single point with band energies (14 atoms, 18 k-points, with a search for the band edges over many further k-points): 10 s on 16 vCPUs (AMD EPYC).", "Together these used 6.5 vCPU-minutes."]}}